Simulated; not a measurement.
{"formula": "SrPd2GaAl", "space_group": "P4/nmm", "property": "optical response and colour of a metal", "method": {"name": "r²SCAN", "program": "dft", "known_error": "In our tests on 21 metals, its reflectance near 633 nm missed the measured one by 4 percentage points in the median, but by 19 to 28 in copper, TiN and AuAl₂, and in an earlier test by 38 in VN."}, "notes": ["The spectrum is that of independent particles, without local fields or spin–orbit coupling. The free electrons' damping isn't calculated, but taken as 0.1 eV. The transitions between bands are smeared by 0.1 eV, and their lifetimes, which would smooth peaks and dips, are left out.", "A reflectance is a flat surface's at normal incidence, and the colour is that of its mirror reflection in daylight. They and ε are means over polarisations. The film is free-standing and has that mean ε, and the sunlight is AM1.5G. The sphere is far smaller than the wavelength, and a value for a range is a mean over photon energy.", "The lowest plasmon is taken as the first energy at which ε₁ rises through zero with an ε₂ under 2, or under 5 if that zero is sharp. The strongest peak of energy loss can lie far higher. Over 8 eV ε₁ often grazes zero, so the plasmon can be many eV wide, and another zero could have counted. Its energy hasn't been tested against measurement."], "structure": {"origin_choice": 2, "cell": {"a": 4.38, "c": 10.398}, "sites": [["Sr", "2c", 0.25, 0.25, 0.2427], ["Pd", "2a", 0.75, 0.25, 0], ["Pd", "2c", 0.25, 0.25, 0.6287], ["Ga", "2c", 0.25, 0.25, 0.878], ["Al", "2b", 0.75, 0.25, 0.5]], "relaxed_in": "r²SCAN", "starting_structure": "a calculated one from the Open Quantum Materials Database"}, "values": {"unscreened_plasma_energy_of_free_electrons_eV": 4.87, "least_unscreened_plasma_energy_over_polarisations_eV": 3.99, "polarisation_of_plasmon_and_onset": "across c", "lowest_plasmon_eV": 11.74, "interband_onset_eV": null, "reflectance_percent": {"450 nm": 58, "550 nm": 70, "633 nm": 74, "650 nm": 74}, "permittivity_at_633_nm": {"ε1": -13, "ε2": 9.7}, "interband_ε2": {"0.5 eV": 125, "0.75 eV": 55, "1 eV": 32, "1.25 eV": 22, "1.5 eV": 17, "2 eV": 8.9, "3 eV": 4.9, "5 eV": 5.0}, "plasmonic_quality_−ε1/ε2_at_633_nm": 1.3, "colour_CIELAB": {"L*": 87, "a*": -2, "b*": 11, "C*": 11}, "sunlight_absorbed_by_an_opaque_piece_percent": 27, "daylight_through_a_10_nm_film_percent": 42, "width_of_hyperbolic_range_eV": 0.0, "absorption_of_a_small_sphere_in_water_um2_per_um3": {"400 to 700 nm": 36, "700 to 1350 nm": 3.9}, "mean_interband_ε2_from_800_to_2500_nm": 44}, "ground_state": {"method": "r²SCAN", "program": "dft", "energy_above_hull_meV_per_atom": 36, "magnetic_order": "none"}, "notes_on_the_results": {"notes": ["The free electrons' plasma energy is 4.87 eV (5.3 across c and 4.0 along c). The plasmon is given for light polarised across c, where the crystal conducts best. That polarisation's ε₁ first rises through zero at 4.89 eV, but with an ε₂ of 3.7 that is too damped to count as a plasmon. With such a loss a zero counts only if its width is under a fifth of its energy, and this one's width is 3.54 eV. The lowest zero that is sharp, or has little loss, is the plasmon at 11.74 eV.", "For light polarised across c, the ε₂ of the transitions between bands is already over 1 at 0.3 eV, the lowest energy that is looked at, so no onset is given. A clear window, in which it stays under 1 just above the plasmon, is looked for only where the plasmon lies under 5 eV.", "At 633 nm, depending on the polarisation, it reflects 71% across c and 80% along c, a contrast of 9 points.", "Between 0.5 and 5 eV, a small sphere of it in water absorbs with its most prominent peak at 2.83 eV, where its cross-section for each volume is 76 μm² per μm³ and ε is −3.4 + 2.3i for the polarisation that absorbs most. The sphere's plasmon needs ε₁ near −3.5 and a small ε₂.", "From 5.80 eV to 6.83 eV, ε₁ is negative for one polarisation and positive for another, and that is the widest of several such stretches. But to count as hyperbolic it has to be larger in size than ε₂ in both, and no such range is 0.05 eV wide. Within that stretch it comes nearest at 6.24 eV, where ε is 0.68 + 3.3i across c and −1.2 + 3.1i along c."]}, "run_times": {"this_property": ["r²SCAN single point with independent-particle optics (10 atoms, 294 k-points, 147-point k-mesh for the optics, 156 bands, k·p interpolation between the k-points): 1.9 min on 4 vCPUs (Intel Xeon)."]}}